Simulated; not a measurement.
{"formula": "TlCuSe", "space_group": "P4/nmm", "property": "surface energy and work function", "of": {"face": "(0 0 1)", "termination": "Tl, with Se at 1.40 Å beneath it as cut"}, "method": {"name": "r²SCAN+rVV10 on a slab", "program": "dft", "known_error": "In our r²SCAN tests, work functions were 0.2 eV too low on average and up to 0.7 (37 faces of 16 crystals), and five elements' mean surface energies within 21% of measurement; compounds' are untested."}, "notes": ["The surface stress is rough: in our test on one face of a metal, it went from 0.8 to 1.9 N/m with the mesh and the thickness.", "Layers, chains or molecules can stay where the learned potential left them, with forces under the limit, so the outer atoms' moves are unsure.", "The cut breaks no bond between nearest neighbours.", "The slab is bare and stoichiometric. A learned potential (PET-OMat) chose its cut and starting positions, from which r²SCAN+rVV10 relaxed it. A reconstruction may have been missed, and no other thickness was tried.", "The values leave out spin–orbit coupling.", "The remaining notes are on the crystal's structure and ground state.", "r²SCAN+rVV10 puts Cu's and Ag's filled d levels too high, so such a compound's gap is typically 0.6 to 1.1 eV too narrow, and can close."], "caution": "Some of these results are doubtful; see the notes after them.", "structure": {"origin_choice": 2, "cell": {"a": 4.008, "c": 8.336}, "sites": [["Tl", "2c", 0.25, 0.25, 0.3475], ["Cu", "2a", 0.75, 0.25, 0], ["Se", "2c", 0.25, 0.25, 0.8201]], "relaxed_in": "r²SCAN+rVV10", "starting_structure": "a calculated one from the Open Quantum Materials Database", "slab": {"atoms": 12, "thickness_A": 16.7, "surface_cell": {"a": 4.01, "b": 4.01, "gamma": 90.0}}}, "values": {"surface_energy_J_per_m2": 0.23, "cleavage_energy_meV_per_A2": 28.9, "work_function_eV": null, "tensile_surface_stress_averaged_over_directions_N_per_m": 0.2, "outer_atoms_move_out_from_slab_middle_A": {"Tl": -0.01}}, "ground_state": {"method": "r²SCAN+rVV10", "program": "dft", "energy_above_hull_meV_per_atom": 26, "magnetic_order": "none"}, "notes_on_the_results": {"notes": ["The crystal has next to no gap, but the slab has one of 0.48 eV, and its Fermi level is taken at the middle of that. So its levels are unreliable, and aren't given as values.", "The remaining notes are on the crystal's structure and ground state.", "Another structure of this formula, one built by analogy with a form of TlAgSe, in space group Pnma, lies 11 meV per atom below the crystal.", "Spin–orbit coupling takes the ground state's density of states at the Fermi level from 0.00 to 0.03 per eV per atom."]}, "run_times": {"this_property": ["The learned potential PET-OMat, first guess at the structure, which DFT may not use (6 atoms): 8 s on 4 vCPUs (AMD EPYC).", "The learned potential PET-OMat, screening and relaxations of candidate slabs, 3 runs (at most 128 atoms): from 60 s (1 face) to 4.3 min (12 faces) on 16 vCPUs, summing to 6.8 min.", "r²SCAN+rVV10 relaxation in a fixed cell, 4 runs (cell with vacuum): from 11 s (12 atoms, 81 k-points, 5 steps) to 3.6 min (48 atoms, 27 k-points, 7 steps) on 16 vCPUs (AMD EPYC), summing to 5.0 min.", "r²SCAN+rVV10 single point, 5 runs: from 13 s (12 atoms, 196 k-points, cell with vacuum) to 2.2 min (48 atoms, 56 k-points, cell with vacuum) on 16 vCPUs (AMD EPYC), summing to 4.0 min.", "r²SCAN+rVV10 single point, 3 runs (6 atoms): from 12 s (1,568 k-points) to 30 s (1,512 k-points) on 4 vCPUs (AMD EPYC), summing to 62 s.", "r²SCAN+rVV10 single point with band energies, 4 runs (cell with vacuum): from 13 s (12 atoms, 196 k-points, bands at 23 k-points) to 3.1 min (48 atoms, 56 k-points, bands at 21 k-points) on 16 vCPUs, summing to 5.0 min.", "Together these used 5.6 vCPU-hours.", "These runs were for 4 cuts of its faces together."]}}